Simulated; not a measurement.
{"series": "on Ge(111), with one H on each top Ge atom: MMe₃ binds at Ge–H and loses Me as CH₄", "what_changes": "the central atom M", "about": "These values are gathered from the members' own records, and the series may have further members that aren't given here. A pair of members is compared in the methods that have both. The methods disagree on it if two put it in opposite orders, each by more than any stated margin, and it's otherwise too close to tell if one is within that margin. Signs are counted likewise. A percentage is null where the mean size is within the margin. Agreement between methods doesn't show that they're right.", "quantities": [{"quantity": "the barrier from the lowest earlier minimum on the surface to the saddle, in eV", "methods_and_checks": ["Plane-wave PAW DFT on slabs in the DFT code, with no zero-point terms. A learned potential proposed the structures, r²SCAN+rVV10 converged them, and any other method is a single point on those. This sort of step hasn't been checked against measurements. Where 17 of our saddles' energies from the gas were set against experiments, mostly for small molecules on silicon and metals, r²SCAN+rVV10 was off by 0.38 eV on average (70% of their mean size), and too low in 16. On the same structures the error was 0.30 eV (55%) in rev-vdW-DF2, 0.28 eV (51%) in RPBE. RPBE has no dispersion term, so can put a state that dispersion binds, as it does a large adsorbed molecule, far too high. The methods' agreement is therefore also counted without it. A value “on a cluster” is a hybrid's on the slab, corrected to the named method on a cluster that is cut from it, and so isn't independent of that hybrid's."], "members": [{"member": "Al (monomer)", "r²SCAN+rVV10": 0.8, "CCSD(T) on a cluster": 1.07, "HSE06-D3(BJ)": 0.86, "rev-vdW-DF2": 0.78, "RPBE": 0.97, "ωB97M-V": 1.12}, {"member": "In", "r²SCAN+rVV10": 0.89, "CCSD(T) on a cluster": 1.14, "HSE06-D3(BJ)": 0.96, "rev-vdW-DF2": 0.85, "RPBE": 1.1, "ωB97M-V": 1.2}], "agreement": {"margin": 0.03, "all methods but CCSD(T) on a cluster and RPBE": {"on_each_member's_sign": {"agree": 2, "disagree": 0}, "on_each_pair's_order": {"agree": 1, "disagree": 0}}, "all methods": {"on_each_member's_sign": {"agree": 2, "disagree": 0}, "on_each_pair's_order": {"agree": 1, "disagree": 0}}, "HSE06-D3(BJ) against r²SCAN+rVV10": {"on_each_member's_sign": {"agree": 2, "disagree": 0}, "on_each_pair's_order": {"agree": 1, "disagree": 0}, "mean_difference": 0.065, "mean_absolute_difference_as_percent_of_the_mean_size": 7.7, "mean_absolute_difference_in_changes_between_members_as_percent_of_their_mean_size": 11.1}, "rev-vdW-DF2 against r²SCAN+rVV10": {"on_each_member's_sign": {"agree": 2, "disagree": 0}, "on_each_pair's_order": {"agree": 1, "disagree": 0}, "mean_difference": -0.03, "mean_absolute_difference_as_percent_of_the_mean_size": 3.6, "mean_absolute_difference_in_changes_between_members_as_percent_of_their_mean_size": 22.2}, "ωB97M-V against r²SCAN+rVV10": {"on_each_member's_sign": {"agree": 2, "disagree": 0}, "on_each_pair's_order": {"agree": 1, "disagree": 0}, "mean_difference": 0.315, "mean_absolute_difference_as_percent_of_the_mean_size": 37.3, "mean_absolute_difference_in_changes_between_members_as_percent_of_their_mean_size": 11.1}, "CCSD(T) on a cluster against r²SCAN+rVV10": {"on_each_member's_sign": {"agree": 2, "disagree": 0}, "on_each_pair's_order": {"agree": 1, "disagree": 0}, "mean_difference": 0.26, "mean_absolute_difference_as_percent_of_the_mean_size": 30.8, "mean_absolute_difference_in_changes_between_members_as_percent_of_their_mean_size": 22.2}, "RPBE against r²SCAN+rVV10": {"on_each_member's_sign": {"agree": 2, "disagree": 0}, "on_each_pair's_order": {"agree": 1, "disagree": 0}, "mean_difference": 0.19, "mean_absolute_difference_as_percent_of_the_mean_size": 22.5, "mean_absolute_difference_in_changes_between_members_as_percent_of_their_mean_size": 44.4}}}, {"quantity": "the largest rise on the whole way from the reactants to the products, any desorption included, in eV", "methods_and_checks": ["Plane-wave PAW DFT on slabs in the DFT code, with no zero-point terms. A learned potential proposed the structures, r²SCAN+rVV10 converged them, and any other method is a single point on those. This sort of step hasn't been checked against measurements. Where 17 of our saddles' energies from the gas were set against experiments, mostly for small molecules on silicon and metals, r²SCAN+rVV10 was off by 0.38 eV on average (70% of their mean size), and too low in 16. On the same structures the error was 0.30 eV (55%) in rev-vdW-DF2, 0.28 eV (51%) in RPBE. RPBE has no dispersion term, so can put a state that dispersion binds, as it does a large adsorbed molecule, far too high. The methods' agreement is therefore also counted without it. A value “on a cluster” is a hybrid's on the slab, corrected to the named method on a cluster that is cut from it, and so isn't independent of that hybrid's."], "members": [{"member": "Al (monomer)", "r²SCAN+rVV10": 0.8, "CCSD(T) on a cluster": 1.07, "HSE06-D3(BJ)": 0.86, "rev-vdW-DF2": 0.78, "RPBE": 1.09, "ωB97M-V": 1.12}, {"member": "In", "r²SCAN+rVV10": 0.89, "CCSD(T) on a cluster": 1.14, "HSE06-D3(BJ)": 0.96, "rev-vdW-DF2": 0.85, "RPBE": 1.27, "ωB97M-V": 1.2}], "agreement": {"margin": 0.03, "all methods but CCSD(T) on a cluster and RPBE": {"on_each_member's_sign": {"agree": 2, "disagree": 0}, "on_each_pair's_order": {"agree": 1, "disagree": 0}}, "all methods": {"on_each_member's_sign": {"agree": 2, "disagree": 0}, "on_each_pair's_order": {"agree": 1, "disagree": 0}}, "HSE06-D3(BJ) against r²SCAN+rVV10": {"on_each_member's_sign": {"agree": 2, "disagree": 0}, "on_each_pair's_order": {"agree": 1, "disagree": 0}, "mean_difference": 0.065, "mean_absolute_difference_as_percent_of_the_mean_size": 7.7, "mean_absolute_difference_in_changes_between_members_as_percent_of_their_mean_size": 11.1}, "rev-vdW-DF2 against r²SCAN+rVV10": {"on_each_member's_sign": {"agree": 2, "disagree": 0}, "on_each_pair's_order": {"agree": 1, "disagree": 0}, "mean_difference": -0.03, "mean_absolute_difference_as_percent_of_the_mean_size": 3.6, "mean_absolute_difference_in_changes_between_members_as_percent_of_their_mean_size": 22.2}, "ωB97M-V against r²SCAN+rVV10": {"on_each_member's_sign": {"agree": 2, "disagree": 0}, "on_each_pair's_order": {"agree": 1, "disagree": 0}, "mean_difference": 0.315, "mean_absolute_difference_as_percent_of_the_mean_size": 37.3, "mean_absolute_difference_in_changes_between_members_as_percent_of_their_mean_size": 11.1}, "CCSD(T) on a cluster against r²SCAN+rVV10": {"on_each_member's_sign": {"agree": 2, "disagree": 0}, "on_each_pair's_order": {"agree": 1, "disagree": 0}, "mean_difference": 0.26, "mean_absolute_difference_as_percent_of_the_mean_size": 30.8, "mean_absolute_difference_in_changes_between_members_as_percent_of_their_mean_size": 22.2}, "RPBE against r²SCAN+rVV10": {"on_each_member's_sign": {"agree": 2, "disagree": 0}, "on_each_pair's_order": {"agree": 1, "disagree": 0}, "mean_difference": 0.335, "mean_absolute_difference_as_percent_of_the_mean_size": 39.6, "mean_absolute_difference_in_changes_between_members_as_percent_of_their_mean_size": 100.0}}}, {"quantity": "the saddle's energy from the gas, in eV", "methods_and_checks": ["Plane-wave PAW DFT on slabs in the DFT code, with no zero-point terms. A learned potential proposed the structures, r²SCAN+rVV10 converged them, and any other method is a single point on those. This sort of step hasn't been checked against measurements. Where 17 of our saddles' energies from the gas were set against experiments, mostly for small molecules on silicon and metals, r²SCAN+rVV10 was off by 0.38 eV on average (70% of their mean size), and too low in 16. On the same structures the error was 0.30 eV (55%) in rev-vdW-DF2, 0.28 eV (51%) in RPBE. RPBE has no dispersion term, so can put a state that dispersion binds, as it does a large adsorbed molecule, far too high. The methods' agreement is therefore also counted without it. A value “on a cluster” is a hybrid's on the slab, corrected to the named method on a cluster that is cut from it, and so isn't independent of that hybrid's."], "members": [{"member": "Al (monomer)", "r²SCAN+rVV10": 0.35, "CCSD(T) on a cluster": 0.61, "HSE06-D3(BJ)": 0.26, "rev-vdW-DF2": 0.34, "RPBE": 1.09, "ωB97M-V": 0.66}, {"member": "In", "r²SCAN+rVV10": 0.46, "CCSD(T) on a cluster": 0.68, "HSE06-D3(BJ)": 0.38, "rev-vdW-DF2": 0.45, "RPBE": 1.27, "ωB97M-V": 0.76}], "agreement": {"margin": 0.03, "all methods but CCSD(T) on a cluster and RPBE": {"on_each_member's_sign": {"agree": 2, "disagree": 0}, "on_each_pair's_order": {"agree": 1, "disagree": 0}}, "all methods": {"on_each_member's_sign": {"agree": 2, "disagree": 0}, "on_each_pair's_order": {"agree": 1, "disagree": 0}}, "HSE06-D3(BJ) against r²SCAN+rVV10": {"on_each_member's_sign": {"agree": 2, "disagree": 0}, "on_each_pair's_order": {"agree": 1, "disagree": 0}, "mean_difference": -0.085, "mean_absolute_difference_as_percent_of_the_mean_size": 21.0, "mean_absolute_difference_in_changes_between_members_as_percent_of_their_mean_size": 9.1}, "rev-vdW-DF2 against r²SCAN+rVV10": {"on_each_member's_sign": {"agree": 2, "disagree": 0}, "on_each_pair's_order": {"agree": 1, "disagree": 0}, "mean_difference": -0.01, "mean_absolute_difference_as_percent_of_the_mean_size": 2.5, "mean_absolute_difference_in_changes_between_members_as_percent_of_their_mean_size": 0.0}, "ωB97M-V against r²SCAN+rVV10": {"on_each_member's_sign": {"agree": 2, "disagree": 0}, "on_each_pair's_order": {"agree": 1, "disagree": 0}, "mean_difference": 0.305, "mean_absolute_difference_as_percent_of_the_mean_size": 75.3, "mean_absolute_difference_in_changes_between_members_as_percent_of_their_mean_size": 9.1}, "CCSD(T) on a cluster against r²SCAN+rVV10": {"on_each_member's_sign": {"agree": 2, "disagree": 0}, "on_each_pair's_order": {"agree": 1, "disagree": 0}, "mean_difference": 0.24, "mean_absolute_difference_as_percent_of_the_mean_size": 59.3, "mean_absolute_difference_in_changes_between_members_as_percent_of_their_mean_size": 36.4}, "RPBE against r²SCAN+rVV10": {"on_each_member's_sign": {"agree": 2, "disagree": 0}, "on_each_pair's_order": {"agree": 1, "disagree": 0}, "mean_difference": 0.775, "mean_absolute_difference_as_percent_of_the_mean_size": 191.4, "mean_absolute_difference_in_changes_between_members_as_percent_of_their_mean_size": 63.6}}}, {"quantity": "the adsorption energy, in eV", "methods_and_checks": ["Plane-wave PAW DFT on slabs in the DFT code, with no zero-point terms. A learned potential proposed the structures, r²SCAN+rVV10 converged them, and any other method is a single point on those. This sort of step hasn't been checked against measurements. Where 17 of our saddles' energies from the gas were set against experiments, mostly for small molecules on silicon and metals, r²SCAN+rVV10 was off by 0.38 eV on average (70% of their mean size), and too low in 16. On the same structures the error was 0.30 eV (55%) in rev-vdW-DF2, 0.28 eV (51%) in RPBE. RPBE has no dispersion term, so can put a state that dispersion binds, as it does a large adsorbed molecule, far too high. The methods' agreement is therefore also counted without it. A value “on a cluster” is a hybrid's on the slab, corrected to the named method on a cluster that is cut from it, and so isn't independent of that hybrid's."], "members": [{"member": "Al (monomer)", "r²SCAN+rVV10": -0.45, "CCSD(T) on a cluster": -0.46, "HSE06-D3(BJ)": -0.6, "rev-vdW-DF2": -0.44, "RPBE": 0.12, "ωB97M-V": -0.47}, {"member": "In", "r²SCAN+rVV10": -0.43, "CCSD(T) on a cluster": -0.46, "HSE06-D3(BJ)": -0.58, "rev-vdW-DF2": -0.4, "RPBE": 0.17, "ωB97M-V": -0.44}], "agreement": {"margin": 0.03, "all methods but CCSD(T) on a cluster and RPBE": {"on_each_member's_sign": {"agree": 2, "disagree": 0}, "on_each_pair's_order": {"agree": 0, "disagree": 0, "too_close_to_tell": 1}}, "all methods": {"on_each_member's_sign": {"agree": 0, "disagree": 2}, "on_each_pair's_order": {"agree": 0, "disagree": 0, "too_close_to_tell": 1}}, "HSE06-D3(BJ) against r²SCAN+rVV10": {"on_each_member's_sign": {"agree": 2, "disagree": 0}, "on_each_pair's_order": {"agree": 0, "disagree": 0, "too_close_to_tell": 1}, "mean_difference": -0.15, "mean_absolute_difference_as_percent_of_the_mean_size": 34.1, "mean_absolute_difference_in_changes_between_members_as_percent_of_their_mean_size": null}, "rev-vdW-DF2 against r²SCAN+rVV10": {"on_each_member's_sign": {"agree": 2, "disagree": 0}, "on_each_pair's_order": {"agree": 0, "disagree": 0, "too_close_to_tell": 1}, "mean_difference": 0.02, "mean_absolute_difference_as_percent_of_the_mean_size": 4.5, "mean_absolute_difference_in_changes_between_members_as_percent_of_their_mean_size": null}, "ωB97M-V against r²SCAN+rVV10": {"on_each_member's_sign": {"agree": 2, "disagree": 0}, "on_each_pair's_order": {"agree": 0, "disagree": 0, "too_close_to_tell": 1}, "mean_difference": -0.015, "mean_absolute_difference_as_percent_of_the_mean_size": 3.4, "mean_absolute_difference_in_changes_between_members_as_percent_of_their_mean_size": null}, "CCSD(T) on a cluster against r²SCAN+rVV10": {"on_each_member's_sign": {"agree": 2, "disagree": 0}, "on_each_pair's_order": {"agree": 0, "disagree": 0, "too_close_to_tell": 1}, "mean_difference": -0.02, "mean_absolute_difference_as_percent_of_the_mean_size": 4.5, "mean_absolute_difference_in_changes_between_members_as_percent_of_their_mean_size": null}, "RPBE against r²SCAN+rVV10": {"on_each_member's_sign": {"agree": 0, "disagree": 2}, "on_each_pair's_order": {"agree": 0, "disagree": 0, "too_close_to_tell": 1}, "mean_difference": 0.585, "mean_absolute_difference_as_percent_of_the_mean_size": 133.0, "mean_absolute_difference_in_changes_between_members_as_percent_of_their_mean_size": null}}}, {"quantity": "the reaction energy, in eV", "methods_and_checks": ["Plane-wave PAW DFT on slabs in the DFT code, with no zero-point terms. A learned potential proposed the structures, r²SCAN+rVV10 converged them, and any other method is a single point on those. This sort of step hasn't been checked against measurements. Where 17 of our saddles' energies from the gas were set against experiments, mostly for small molecules on silicon and metals, r²SCAN+rVV10 was off by 0.38 eV on average (70% of their mean size), and too low in 16. On the same structures the error was 0.30 eV (55%) in rev-vdW-DF2, 0.28 eV (51%) in RPBE. RPBE has no dispersion term, so can put a state that dispersion binds, as it does a large adsorbed molecule, far too high. The methods' agreement is therefore also counted without it. A value “on a cluster” is a hybrid's on the slab, corrected to the named method on a cluster that is cut from it, and so isn't independent of that hybrid's."], "members": [{"member": "Al (monomer)", "r²SCAN+rVV10": -0.91, "CCSD(T) on a cluster": -0.95, "HSE06-D3(BJ)": -1.07, "rev-vdW-DF2": -0.94, "RPBE": -0.62, "ωB97M-V": -0.87}, {"member": "In", "r²SCAN+rVV10": -1.44, "CCSD(T) on a cluster": -1.45, "HSE06-D3(BJ)": -1.6, "rev-vdW-DF2": -1.43, "RPBE": -1.09, "ωB97M-V": -1.38}], "agreement": {"margin": 0.03, "all methods but CCSD(T) on a cluster and RPBE": {"on_each_member's_sign": {"agree": 2, "disagree": 0}, "on_each_pair's_order": {"agree": 1, "disagree": 0}}, "all methods": {"on_each_member's_sign": {"agree": 2, "disagree": 0}, "on_each_pair's_order": {"agree": 1, "disagree": 0}}, "HSE06-D3(BJ) against r²SCAN+rVV10": {"on_each_member's_sign": {"agree": 2, "disagree": 0}, "on_each_pair's_order": {"agree": 1, "disagree": 0}, "mean_difference": -0.16, "mean_absolute_difference_as_percent_of_the_mean_size": 13.6, "mean_absolute_difference_in_changes_between_members_as_percent_of_their_mean_size": 0.0}, "rev-vdW-DF2 against r²SCAN+rVV10": {"on_each_member's_sign": {"agree": 2, "disagree": 0}, "on_each_pair's_order": {"agree": 1, "disagree": 0}, "mean_difference": -0.01, "mean_absolute_difference_as_percent_of_the_mean_size": 1.7, "mean_absolute_difference_in_changes_between_members_as_percent_of_their_mean_size": 7.5}, "ωB97M-V against r²SCAN+rVV10": {"on_each_member's_sign": {"agree": 2, "disagree": 0}, "on_each_pair's_order": {"agree": 1, "disagree": 0}, "mean_difference": 0.05, "mean_absolute_difference_as_percent_of_the_mean_size": 4.3, "mean_absolute_difference_in_changes_between_members_as_percent_of_their_mean_size": 3.8}, "CCSD(T) on a cluster against r²SCAN+rVV10": {"on_each_member's_sign": {"agree": 2, "disagree": 0}, "on_each_pair's_order": {"agree": 1, "disagree": 0}, "mean_difference": -0.025, "mean_absolute_difference_as_percent_of_the_mean_size": 2.1, "mean_absolute_difference_in_changes_between_members_as_percent_of_their_mean_size": 5.7}, "RPBE against r²SCAN+rVV10": {"on_each_member's_sign": {"agree": 2, "disagree": 0}, "on_each_pair's_order": {"agree": 1, "disagree": 0}, "mean_difference": 0.32, "mean_absolute_difference_as_percent_of_the_mean_size": 27.2, "mean_absolute_difference_in_changes_between_members_as_percent_of_their_mean_size": 11.3}}}]}